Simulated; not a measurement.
{"material": "amorphous SiO₂/largely crystalline HfO₂ with an oxide layer of 50% Lu and 50% Mg", "family": "dipole layers between amorphous silica and largely crystalline hafnia", "design": {"dopant": "Mg", "codopant": "Lu", "share": 50}, "added_cations_1e14_per_cm2": {"Lu": 3.63, "Mg": 3.63}, "method": "Learned potentials made this structure. NEP89 quenched the two films, and PET-MAD relaxed them, and then, with every mass set to 25 u, melted the middle of the stack at 5000 K, held it at 3200 K for 4.5 ps, cooled it to 1400 K in 9 ps and then to 100 K, and relaxed it. r²SCAN at 500 eV (PAW, Γ point, dipole correction) then relaxed it for up to 12 steps, towards 0.12 eV/Å. Atoms tagged 0 stayed where the potentials put them, and those tagged 2 moved as one body. The undoped stacks' and crystalline oxides' values were calculated beforehand in the DFT code, with the same PAW files. A threshold shift is the vacuum step of a blank, which is the same stack with a layer of HfO₂, less this stack's.", "check_against_measurements": "This method missed its check: for six elements, differences between mean shifts were 0.32 V off, where 0.25 was allowed and predicting no change gives 0.44. That supports a large change's direction, and not its size. The other quantities are unchecked. No measured shift was compared for Lu.", "limits": "There is no silicon channel, gate metal or fixed charge, and the layer was put at the interface by hand. The potentials have no explicit long-range electrostatics. PET-MAD's energies favour large dipoles more than r²SCAN's do, so it probably exaggerates differences between layers. The slab's free faces can set its gap. The melt's height is fixed by an assumed volume for each oxide, which the added thickness mostly repeats.", "note": "This is one small glass. Its step scatters from glass to glass by 0.6 to 1.2 V, depending on the layer, so only the mean of many is a prediction. A state's shares are as the DFT code divides it among the atoms, and another division would give other shares.", "zero_of_the_shifts": "The blank only adds HfO₂ to HfO₂, which should shift nothing, yet its vacuum step lies 0.26 ± 0.05 V from that of the stack with no layer, for an unknown cause. So the zero of these shifts is unsure by about that much, and those from the blank were mostly more negative than the measured ones.", "threshold_shift_of_all_cells_V": {"mean": -0.289, "standard_error": 0.077, "cells": 128, "mean_from_the_stack_with_no_layer": -0.025}, "r2SCAN": {"vacuum_step_hafnia_less_silica_eV": -1.246, "slab_gap_eV": 4.245, "highest_filled_state_shares": {"Si": 0.0, "O": 0.91, "Hf": 0.05, "Mg": 0.0, "Lu": 0.03}, "lowest_empty_state_shares": {"Si": 0.0, "O": 0.39, "Hf": 0.6, "Mg": 0.0, "Lu": 0.0}, "threshold_shift_V": -0.549, "largest_force_left_eV_per_angstrom": 0.105, "dopants": {"Lu": {"effective_coordination_number": 5.63, "oxygen_bond_angstrom": 2.23, "share_of_its_oxygens_on_Si": 0.3, "share_of_its_oxygens_on_Hf": 0.8}, "Mg": {"effective_coordination_number": 4.31, "oxygen_bond_angstrom": 2.037, "share_of_its_oxygens_on_Si": 0.53, "share_of_its_oxygens_on_Hf": 0.47}}, "Si_O_Si_bridges": 41, "oxygens_on_one_Si": 14, "O_O_bonds": 0}, "structure_from_the_learned_potentials": {"cell_angstrom": [10.5, 10.5, 28.0], "elements": "Si O O Si O O Si O O O O O O O O O O O Si Si O Si O O O O Si Si O O Si O O Si Si O Si O Si Si O O O O Si Si O O O O O O O Si Si O O O Si Si Si O O Si O O O Si O O O Si O O O O Hf O O O O Hf O O O O Hf O O O O O O Hf O Hf O O Hf O O O O Hf Hf Hf Hf Hf O Hf Hf Hf Hf O Hf Hf Hf O Hf O O O O Hf O Hf O O O O O O O O O O Hf O O Hf O Hf O O O Mg Mg Mg Lu O Lu O Mg O Lu O O O Lu O O O", "tags": "001001101000110110010000100110111011001001111000011011011100100101110101111211211112112222121222212212221121211121221122111221112212122211222112111111111111111111", "positions_angstrom": [[9.808, 4.388, 5.902], [6.827, 3.411, 7.695], [5.981, 7.863, 11.977], [0.954, 9.727, 6.349], [6.502, 7.398, 5.353], [4.984, 6.858, 9.747], [2.951, 4.459, 9.038], [2.878, 5.903, 8.258], [8.707, 7.45, 9.718], [0.759, 0.532, 5.363], [5.803, 4.938, 5.905], [9.678, 7.114, 7.357], [7.696, 7.975, 17.401], [3.738, 1.676, 11.469], [9.866, 4.404, 7.516], [3.026, 8.354, 9.098], [7.454, 5.146, 12.489], [4.779, 7.23, 7.19], [6.358, 0.833, 6.337], [9.741, 9.136, 13.9], [8.28, 4.0, 5.507], [10.03, 7.358, 5.794], [0.396, 3.266, 5.409], [7.738, 0.859, 7.236], [6.339, 4.447, 10.144], [0.888, 8.255, 5.668], [6.811, 3.658, 6.099], [10.167, 6.881, 10.37], [2.532, 9.883, 11.172], [4.859, 0.7, 7.053], [0.168, 4.244, 8.861], [3.198, 7.385, 11.571], [5.816, 2.99, 12.286], [3.263, 0.778, 7.487], [5.819, 3.372, 9.011], [2.876, 4.62, 10.59], [3.914, 7.117, 8.533], [10.159, 9.804, 7.371], [5.408, 1.636, 11.411], [6.037, 6.415, 6.548], [4.265, 3.652, 8.514], [9.377, 8.927, 15.509], [5.845, 1.96, 9.837], [1.621, 3.663, 8.545], [4.812, 6.976, 11.362], [0.844, 1.93, 6.214], [7.196, 6.24, 7.707], [6.655, 10.052, 5.356], [10.175, 5.834, 5.227], [1.122, 1.488, 10.854], [0.302, 5.718, 9.5], [2.39, 1.992, 6.777], [0.781, 8.04, 10.514], [2.628, 0.903, 10.607], [7.415, 8.677, 5.75], [10.35, 0.092, 13.68], [9.855, 3.338, 9.91], [3.093, 0.9, 9.074], [9.21, 0.554, 7.883], [8.287, 7.394, 8.125], [10.028, 1.868, 10.579], [6.299, 2.237, 5.492], [8.869, 8.301, 5.106], [2.351, 8.417, 10.577], [10.222, 1.77, 7.414], [4.878, 5.504, 12.1], [9.591, 2.228, 12.116], [6.151, 4.482, 11.78], [7.6, 8.695, 7.392], [9.299, 0.774, 9.552], [2.43, 9.941, 7.017], [2.64, 4.32, 17.961], [5.969, 0.128, 19.214], [9.589, 8.041, 19.129], [7.763, 10.484, 17.209], [6.043, 8.989, 22.883], [1.12, 6.998, 15.098], [1.626, 4.592, 16.67], [2.544, 8.992, 22.885], [6.171, 5.709, 19.087], [2.333, 8.352, 15.792], [2.764, 9.214, 17.46], [0.392, 8.029, 13.618], [4.289, 6.586, 20.88], [8.372, 8.67, 13.141], [4.069, 4.998, 17.606], [4.287, 2.588, 22.457], [9.541, 6.55, 22.842], [0.791, 9.311, 21.072], [2.541, 3.737, 22.894], [5.642, 1.806, 17.045], [6.038, 1.295, 22.828], [0.028, 7.035, 16.922], [2.541, 10.426, 21.351], [0.783, 1.34, 20.872], [6.043, 10.426, 21.355], [4.287, 1.336, 20.871], [9.694, 6.297, 11.781], [9.542, 10.43, 21.358], [9.543, 8.994, 22.889], [5.967, 2.811, 19.174], [4.292, 9.309, 21.066], [7.791, 1.339, 20.875], [4.293, 7.842, 22.461], [0.9, 1.267, 18.739], [7.976, 6.494, 18.756], [0.788, 2.588, 22.462], [4.447, 1.449, 15.401], [6.036, 3.737, 22.884], [9.605, 3.918, 16.612], [7.503, 1.443, 18.653], [9.418, 9.344, 17.572], [7.794, 7.842, 22.462], [2.411, 7.734, 18.751], [6.039, 5.177, 21.36], [2.54, 5.178, 21.367], [0.681, 6.742, 18.812], [7.928, 5.366, 16.918], [0.792, 7.844, 22.466], [9.539, 1.298, 22.832], [4.714, 8.423, 17.593], [2.658, 0.187, 19.248], [5.616, 10.43, 14.905], [9.541, 5.18, 21.368], [7.794, 6.588, 20.879], [0.634, 1.891, 13.638], [2.114, 5.19, 19.221], [4.672, 3.446, 15.318], [7.792, 4.062, 21.074], [7.795, 9.311, 21.069], [9.593, 5.338, 19.158], [2.541, 6.549, 22.838], [1.24, 3.828, 13.053], [2.537, 1.295, 22.822], [0.79, 4.064, 21.08], [6.044, 6.547, 22.832], [6.175, 9.239, 16.512], [9.478, 0.428, 19.126], [4.286, 4.06, 21.069], [7.789, 2.591, 22.461], [9.538, 3.739, 22.894], [4.43, 1.433, 18.739], [9.782, 5.529, 14.822], [0.787, 6.591, 20.884], [8.06, 2.893, 17.34], [6.375, 9.391, 13.276], [2.516, 5.35, 12.237], [4.322, 6.74, 18.778], [8.271, 6.984, 15.511], [2.771, 2.74, 18.394], [6.041, 4.018, 17.345], [0.801, 10.173, 17.452], [7.84, 7.142, 11.974], [9.956, 2.874, 14.903], [2.692, 4.021, 14.893], [5.993, 0.336, 12.044], [3.629, 0.481, 16.942], [2.471, 1.838, 14.593], [9.572, 4.459, 12.951], [6.475, 7.966, 15.062], [0.129, 2.789, 17.858], [2.455, 5.939, 14.107]]}, "structure_after_r2SCAN": {"cell_angstrom": [10.5, 10.5, 28.0], "elements": "Si O O Si O O Si O O O O O O O O O O O Si Si O Si O O O O Si Si O O Si O O Si Si O Si O Si Si O O O O Si Si O O O O O O O Si Si O O O Si Si Si O O Si O O O Si O O O Si O O O O Hf O O O O Hf O O O O Hf O O O O O O Hf O Hf O O Hf O O O O Hf Hf Hf Hf Hf O Hf Hf Hf Hf O Hf Hf Hf O Hf O O O O Hf O Hf O O O O O O O O O O Hf O O Hf O Hf O O O Mg Mg Mg Lu O Lu O Mg O Lu O O O Lu O O O", "tags": "001001101000110110010000100110111011001001111000011011011100100101110101111211211112112222121222212212221121211121221122111221112212122211222112111111111111111111", "positions_angstrom": [[9.808, 4.388, 5.902], [6.827, 3.411, 7.695], [5.878, 7.77, 11.891], [0.954, 9.727, 6.349], [6.502, 7.398, 5.353], [4.934, 6.747, 9.737], [2.943, 4.451, 9.015], [2.878, 5.903, 8.258], [8.689, 7.429, 9.714], [0.759, 0.532, 5.363], [5.803, 4.938, 5.905], [9.678, 7.114, 7.357], [7.298, 7.864, 17.184], [3.716, 1.64, 11.46], [9.866, 4.404, 7.516], [3.025, 8.351, 9.105], [7.352, 5.12, 12.468], [4.779, 7.23, 7.19], [6.358, 0.833, 6.337], [9.526, 9.049, 13.775], [8.28, 4.0, 5.507], [10.03, 7.358, 5.794], [0.396, 3.266, 5.409], [7.738, 0.859, 7.236], [6.326, 4.409, 10.139], [0.888, 8.255, 5.668], [6.811, 3.658, 6.099], [10.147, 6.84, 10.36], [2.483, 9.858, 11.167], [4.859, 0.7, 7.053], [0.178, 4.232, 8.85], [3.11, 7.313, 11.539], [5.818, 2.904, 12.242], [3.263, 0.778, 7.487], [5.81, 3.353, 8.994], [2.843, 4.554, 10.569], [3.914, 7.117, 8.533], [10.159, 9.804, 7.371], [5.386, 1.575, 11.343], [6.037, 6.415, 6.548], [4.265, 3.652, 8.514], [8.984, 8.944, 15.325], [5.814, 1.926, 9.779], [1.622, 3.654, 8.505], [4.708, 6.86, 11.345], [0.844, 1.93, 6.214], [7.196, 6.24, 7.707], [6.655, 10.052, 5.356], [10.175, 5.834, 5.227], [1.086, 1.461, 10.826], [0.32, 5.713, 9.472], [2.39, 1.992, 6.777], [0.736, 8.022, 10.513], [2.597, 0.876, 10.601], [7.415, 8.677, 5.75], [10.274, -0.068, 13.503], [9.87, 3.322, 9.903], [3.078, 0.884, 9.073], [9.21, 0.554, 7.883], [8.287, 7.394, 8.125], [9.999, 1.831, 10.536], [6.299, 2.237, 5.492], [8.869, 8.301, 5.106], [2.312, 8.39, 10.567], [10.222, 1.77, 7.414], [4.79, 5.401, 12.087], [9.457, 2.127, 12.035], [6.072, 4.417, 11.764], [7.6, 8.695, 7.392], [9.27, 0.738, 9.533], [2.43, 9.941, 7.017], [2.178, 4.195, 17.73], [5.522, 0.007, 18.994], [9.163, 7.933, 18.935], [7.32, 10.354, 17.008], [5.59, 8.865, 22.645], [0.838, 6.766, 15.015], [1.175, 4.54, 16.435], [2.092, 8.867, 22.647], [5.722, 5.588, 18.818], [1.948, 8.206, 15.655], [2.385, 9.106, 17.29], [0.08, 7.829, 13.597], [3.837, 6.462, 20.643], [8.208, 8.621, 12.926], [3.602, 4.834, 17.281], [3.835, 2.464, 22.219], [9.088, 6.426, 22.604], [0.339, 9.186, 20.834], [2.088, 3.613, 22.657], [5.317, 1.678, 16.872], [5.586, 1.171, 22.59], [-0.432, 6.982, 16.714], [2.089, 10.302, 21.114], [0.331, 1.216, 20.634], [5.591, 10.302, 21.117], [3.834, 1.211, 20.634], [9.628, 6.178, 11.71], [9.09, 10.306, 21.12], [9.09, 8.869, 22.652], [5.527, 2.715, 18.959], [3.84, 9.184, 20.828], [7.339, 1.215, 20.638], [3.84, 7.718, 22.224], [0.474, 1.154, 18.512], [7.537, 6.378, 18.52], [0.336, 2.464, 22.224], [4.216, 1.321, 15.208], [5.583, 3.613, 22.647], [9.233, 3.823, 16.421], [7.062, 1.333, 18.411], [9.003, 9.257, 17.38], [7.341, 7.718, 22.224], [1.974, 7.618, 18.556], [5.587, 5.053, 21.123], [2.087, 5.053, 21.13], [0.236, 6.649, 18.596], [7.53, 5.27, 16.678], [0.339, 7.72, 22.229], [9.087, 1.174, 22.595], [4.308, 8.227, 17.365], [2.235, 0.081, 19.01], [5.346, 10.314, 14.693], [9.089, 5.056, 21.13], [7.342, 6.464, 20.642], [0.437, 1.775, 13.586], [1.689, 5.066, 18.991], [4.525, 3.325, 15.108], [7.339, 3.938, 20.837], [7.343, 9.187, 20.832], [9.158, 5.222, 18.917], [2.089, 6.425, 22.6], [1.064, 3.728, 12.994], [2.085, 1.171, 22.585], [0.338, 3.94, 20.842], [5.592, 6.422, 22.595], [5.776, 9.076, 16.305], [9.047, 0.327, 18.889], [3.834, 3.935, 20.832], [7.337, 2.467, 22.224], [9.086, 3.615, 22.656], [4.021, 1.325, 18.522], [9.498, 5.357, 14.712], [0.335, 6.467, 20.646], [7.674, 2.79, 17.133], [6.235, 9.292, 13.144], [2.262, 5.27, 12.152], [3.89, 6.589, 18.533], [7.987, 6.889, 15.295], [2.342, 2.609, 18.1], [5.662, 3.903, 17.084], [0.4, 10.078, 17.229], [7.743, 7.079, 11.805], [9.67, 2.716, 14.769], [2.542, 3.953, 14.797], [5.957, 0.242, 11.902], [3.373, 0.286, 16.72], [2.248, 1.765, 14.522], [9.402, 4.321, 12.844], [6.188, 7.873, 14.825], [-0.261, 2.716, 17.686], [2.271, 5.848, 13.997]]}, "run_times": ["melt and quench of 2 cells with the learned potential PET-MAD, 64 runs (162 atoms): 2,270 to 4,951 s each on 4 vCPUs (AMD EPYC, Intel Xeon).", "r²SCAN relaxation, 128 runs (162 atoms): 87 to 965 s each on 16 vCPUs (AMD EPYC, Intel Xeon).", "HSE06 single point, 4 runs (162 atoms): 624 to 1,263 s each on 16 vCPUs (AMD EPYC, Intel Xeon)."]}